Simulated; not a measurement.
{"formula": "BaCoF4", "space_group": "Cc", "property": "the electronic and static permittivities, Born charges and optical vibrations at Γ", "method": {"name": "the dielectric response, starting from the crystal as relaxed in r²SCAN+U (U = 2.3 eV on Co)", "program": "our DFT code", "run_in": "r²SCAN+U, with HSE06's ε∞", "as_run": ["Our DFT code calculated the vibrations at Γ and the Born charges in r²SCAN+U, from the forces and the Berry phases with atoms moved, for the relaxed crystal, in its magnetic order and averaged over that order's domains. Perturbation theory here doesn't take that functional with spin, so the electronic permittivity is HSE06's, on the same structure. In our tests HSE06's electronic permittivity was 5% below the measured one in MnO, and 7 to 25% below PBEsol+U's in four oxides."], "by_quantity": ["birefringence: HSE06, on the structure from r²SCAN+U, of the electrons alone, at long wavelengths; in size", "electronic permittivity: HSE06, on the structure from r²SCAN+U", "refractive index: HSE06, on the structure from r²SCAN+U, of the electrons alone, at long wavelengths"], "in_general": "Perturbation theory gives the electronic permittivity and, except in most magnets, the Born charges. Where it can't take the ground state's functional, another stands in. Harmonic vibrations give the ions' part. Against measurements, r²SCAN's electronic permittivity was typically 5% off (HSE06's 2%), at worst 31% high or 66% low, and the top frequency 3%. Across 120 crystals, r²SCAN's static permittivity was typically 4% off below 20, and 21% above. Our DFT code gives the electrons' response and force constants. A repeat uses VASP. Our own scripts take slopes where runs give only forces or Berry phases, impose symmetry and sum rules, find the modes, and apply Gonze and Lee's formulas."}, "notes": ["Our DFT code calculated the vibrations at Γ and the Born charges in r²SCAN+U, from the forces and the Berry phases with atoms moved, for the relaxed crystal, in its magnetic order and averaged over that order's domains. Perturbation theory here doesn't take that functional with spin, so the electronic permittivity is HSE06's, on the same structure. In our tests HSE06's electronic permittivity was 5% below the measured one in MnO, and 7 to 25% below PBEsol+U's in four oxides."], "values": {"electronic_permittivity": "2.36 (in HSE06, on the structure from r²SCAN+U)", "static_permittivity": 11.2, "refractive_index": "1.537 (in HSE06, on the structure from r²SCAN+U)", "birefringence": "0.036 (in HSE06, on the structure from r²SCAN+U)", "lowest_optical_vibration_at_Γ_in_cm⁻¹": "49 (in r²SCAN+U)", "highest_vibration_at_Γ_without_the_longitudinal_shift_in_cm⁻¹": "489 (in r²SCAN+U)", "highest_vibration_at_Γ_with_the_longitudinal_shift_in_cm⁻¹": 509}, "structure": {"cell": {"a": 4.2, "b": 14.545, "c": 5.871, "beta": 90.08}, "sites": [["Ba", "4a", 0, 0.1463, 0], ["Co", "4a", 0.0032, 0.412, 0.9578], ["F", "4a", 0.0001, 0.3335, 0.2349], ["F", "4a", 0.0028, 0.0781, 0.4493], ["F", "4a", 0.0071, 0.4714, 0.6397], ["F", "4a", 0.4976, 0.2004, 0.2588]], "relaxed_in": "r²SCAN+U (U = 2.3 eV on Co)", "starting_structure": "a measured one from the Crystallography Open Database"}, "notes_on_the_results": {"notes": ["Electronic permittivity ε∞, with the ions held: 2.30 along b, and from 2.38 to 2.41 in the plane of a and c, with a mean of 2.36. Well below the gap and above the vibrations, the mean gives a refractive index of 1.537, and the birefringence is 0.036.", "Born charges in e, as means over directions: Ba +2.66 (principal values +2.33, +2.79 and +2.87), Co +2.19, F1 −1.23 (principal values −1.48, −1.23 and −0.99), F2 −1.20 (principal values −1.75, −1.03 and −0.82), F3 −1.18 (principal values −1.63, −0.97 and −0.94), F4 −1.24 (principal values −1.43, −1.19 and −1.10).", "Static permittivity, with the ions free and the cell held: 17.3 along b, and from 7.99 to 8.28 in the plane of a and c, with a mean of 11.2. Of the 8.85 that the ions add to the mean, 3.71 comes from the vibration at 49 cm⁻¹ (kinetic energy 60% Ba and 32% F) and 0.74 from that at 211 cm⁻¹ (72% F and 24% Co). The polar vibrations' mean frequency, weighted by what each adds and taken over inverse squares, is 70 cm⁻¹.", "Optical vibrations at Γ, without the longitudinal shift, run from 49 to 489 cm⁻¹, and number 33. The lowest one's kinetic energy is 60% Ba and 32% F, and the highest one's 96% F. With the field that a long polar wave brings, the highest frequency in any direction is 509 cm⁻¹, and that vibration's kinetic energy is 84% F and 15% Co.", "For comparison, the crystal was relaxed again and calculated wholly in PBEsol, with a U of 3.32 eV on Co. Its volume there is 1.1% smaller. That gives a mean electronic permittivity of 2.65 and a static one of 12.9, with the lowest vibration at 45 cm⁻¹."]}, "run_times": {"this_calculation": ["Our DFT code, r²SCAN+U finite-difference Γ-point phonons with their ground state (24 atoms, 24 k-points, spin-polarised): 2.6 h on 16 vCPUs (AMD EPYC).", "Our DFT code, r²SCAN+U single point with Berry-phase polarisation, 73 runs (24 atoms, 36 k-points, spin-polarised): 82 s to 6.3 min each on 16 vCPUs, summing to 2.7 h.", "Our DFT code, HSE06 single point (24 atoms, 8 k-points, spin-polarised): 4.4 min on 16 vCPUs (AMD EPYC).", "Our DFT code, HSE06 DFPT permittivity and Born charges with their ground state (24 atoms, 8 k-points, spin-polarised): 19 min on 32 vCPUs (Intel Xeon).", "Our DFT code, PBEsol+U single point, 4 runs (24 atoms, spin-polarised): from 15 s (18 k-points, light settings) to 48 s (24 k-points) on 4 vCPUs (Intel Xeon), summing to 2.0 min.", "Our DFT code, PBEsol+U search for the lowest filling of the orbitals, 2 runs (24 atoms, 8 k-points, spin-polarised, light settings): 35 s to 2.2 min each on 4 vCPUs (Intel Xeon).", "Our DFT code, PBEsol+U relaxation, 2 runs (24 atoms, spin-polarised): 38 s (120 k-points, 2 steps) and 62 s (24 k-points, 6 steps) on 16 vCPUs (AMD EPYC).", "Our DFT code, PBEsol+U single point with band energies, 2 runs (24 atoms, 120 k-points, spin-polarised): 58 s (bands at 47 k-points) and 83 s (bands at 125 k-points) on 16 vCPUs (AMD EPYC).", "Our DFT code, PBEsol+U DFPT Γ-point phonons, permittivity and Born charges with their ground state (24 atoms, 24 k-points, spin-polarised): 2.3 h on 16 vCPUs (Intel Xeon).", "Together these used 135 vCPU-hours."]}}